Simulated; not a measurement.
{"formula": "Ga3Sn(BO3)4", "space_group": "R32", "property": "magnetic ground state among collinear orders", "method": {"name": "r²SCAN", "program": "dft", "known_error": "On insulators without a U in our tests, it told rightly whether a magnet has a net moment or is an antiferromagnet in 124 of 135, missed measured ordered moments by 0.4 μB on average, and gave an order to 9 of 22 that really have none. Its competing phases and elements may have used any of our builds. Put on one zero, their energies agreed within 0.13 meV per atom in nine of ten, but about one magnetic run in fifty ended in another state."}, "notes": ["The moments are spins alone, and a site's is that within a sphere whose radius is about 0.4 of its atom's shortest bond.", "A label such as O3 counts that element's sites, in the structure's order.", "The values with spin–orbit coupling rest on a further run, with no atom moved and the spins started along c. All the others leave it out."], "caution": "Some of these results are doubtful; see the notes after them.", "structure": {"cell": {"a": 9.467, "c": 7.398}, "sites": [["Ga", "9d", 0.552, 0, 0], ["Sn", "3a", 0, 0, 0], ["B", "3b", 0, 0, 0.5], ["B", "9e", 0.4482, 0, 0.5], ["O", "9e", 0.5925, 0, 0.5], ["O", "9e", 0.8545, 0, 0.5], ["O", "18f", 0.0275, 0.2137, 0.1817]], "relaxed_in": "r²SCAN", "starting_structure": "a calculated one from the Alexandria database"}, "values": {"magnetic_order": "antiferromagnetic", "kind_of_order_is_decided_in_this_method": true, "net_moment_μB_per_formula_unit": 0.0, "site_moments_μB": {"Sn": [0.2, -0.2], "O3": [0.05, -0.05]}, "with_spin_orbit": {"sizes_of_spin_moments_μB": {"Sn": 0.2}}, "without_it_on_the_same_k_points": {"sizes_of_spin_moments_μB": {"Sn": 0.2}}, "list_of_orders": [{"order": "the ground state's order (spins opposed in all of the Sn–Sn pairs at 6.00 Å)", "energy_meV_per_magnetic_atom": -24}, {"order": "spins opposed in half of the Sn–Sn pairs at 6.00 Å", "energy_meV_per_magnetic_atom": -22}, {"order": "spins opposed in 2/3 of the Sn–Sn pairs at 6.00 Å", "energy_meV_per_magnetic_atom": -19.6}, {"order": "spins opposed in 1/3 of the Sn–Sn pairs at 6.00 Å", "energy_meV_per_magnetic_atom": -8.1}, {"order": "parallel spins", "energy_meV_per_magnetic_atom": 0}]}, "ground_state": {"method": "r²SCAN", "program": "dft", "energy_above_hull_meV_per_atom": 75}, "notes_on_the_results": {"notes": ["By their coarse meshes of k-points, the list's energies can be several meV off.", "Spins are opposed in all of the Sn–Sn pairs at 6.00 Å and in none at 7.36 Å. The spins form alternating (001) layers, 2.5 Å apart.", "This is the lowest state found from six collinear starts. The list's distances and energies, per Sn, are from rougher runs with fewer k-points, on the structure relaxed from parallel spins. With the full k-points, and relaxed only where that promised a gain, this state lies 25 meV per Sn below parallel spins. Relaxing this order promised next to no gain, so its structure is the one to which the parallel start relaxed. The list leaves out the state without moments, which lies at +24.", "By our own fit to the orders' energies, the couplings compete. So a non-collinear order, which this search leaves out, may be lower.", "In r²SCAN, a gap as narrow as this crystal's is often half the real one, or less.", "By the formula's charges, its Sn has a partly filled s shell, so in the real crystal those ions may split into two valences, and have no moments. In our tests the lowest forms of BaBiO₃, SrBiO₃ and BiO₂ had two Bi sites and no moments."]}}